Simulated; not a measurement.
{"material": "amorphous La₄₉Hf₂₃Zr₁₆Sc₁₂ oxide", "nominal_atomic_percent": {"Hf": 8.53, "La": 18.18, "O": 62.89, "Sc": 4.45, "Zr": 5.94}, "how_its_cells_were_made": "The learned potential PET-MAD-S 1.6 cooled 6 melts of about 100 atoms (starting temperature 3800 to 4500 K) at 83 to 99 K/ps, with its pressure corrected to DFT's, to 45% of their starting temperature, and then to 300 K in a few ps. VASP, in r²SCAN+rVV10 without spin, then relaxed each glass's atoms and volume at 0 K. Springs kept the hot anions from pairing. So fast a quench leaves more disorder than a real glass has, and the composition may really crystallise or unmix.", "cell": "Number 5 of 6. One cell's values scatter about the glass's.", "atoms_in_the_cell": {"Hf": 9, "La": 18, "O": 63, "Sc": 4, "Zr": 6}, "structure": {"method": "A learned potential's quench, last relaxed in r²SCAN+rVV10 by our DFT code.", "cubic_cell_side_angstrom": 11.439, "positions_angstrom": {"Hf": [[9.67, 11.37, 10.02], [7.79, 4.62, 7.65], [1.0, 0.95, 0.32], [1.48, 10.32, 9.08], [7.72, 10.26, 4.24], [5.01, 8.74, 10.21], [0.09, 6.22, 1.36], [8.91, 5.02, 3.79], [2.84, 5.81, 3.31]], "La": [[6.77, 1.96, 10.46], [10.61, 10.99, 6.41], [9.32, 1.79, 1.71], [1.67, 6.43, 8.33], [2.29, 8.94, 5.22], [8.24, 7.73, 9.25], [10.2, 4.07, 10.2], [4.83, 0.52, 3.14], [1.06, 2.72, 3.79], [6.66, 10.86, 7.55], [5.44, 7.41, 6.58], [4.27, 3.95, 5.6], [2.04, 9.33, 1.58], [3.86, 3.39, 0.95], [5.53, 7.55, 2.79], [11.3, 3.34, 6.87], [7.45, 9.92, 0.85], [7.5, 5.4, 0.57]], "O": [[0.69, 8.46, 9.08], [2.79, 2.17, 5.19], [4.38, 6.79, 9.71], [9.42, 9.48, 5.06], [4.17, 8.32, 0.62], [8.11, 6.6, 7.08], [10.79, 4.29, 4.58], [3.21, 7.91, 3.19], [5.76, 10.67, 10.54], [3.43, 4.03, 7.92], [11.1, 1.52, 5.35], [0.7, 9.81, 3.48], [5.7, 2.15, 4.73], [10.66, 1.53, 10.88], [7.61, 0.64, 3.24], [5.2, 1.35, 0.96], [3.13, 4.73, 10.4], [9.7, 6.81, 4.44], [6.77, 7.88, 11.23], [0.19, 1.4, 2.1], [8.27, 3.19, 3.18], [1.75, 2.74, 11.43], [8.41, 3.28, 0.14], [2.0, 5.14, 5.07], [11.11, 11.24, 8.64], [9.34, 9.44, 10.62], [8.37, 0.41, 0.18], [10.96, 8.19, 1.5], [1.55, 7.44, 0.07], [3.34, 3.78, 3.2], [4.26, 2.26, 10.02], [0.54, 10.35, 11.15], [5.76, 4.26, 11.09], [8.78, 9.39, 2.69], [9.2, 9.17, 7.69], [4.41, 5.8, 1.65], [5.75, 5.34, 7.41], [0.76, 4.12, 8.98], [10.55, 6.4, 10.93], [6.04, 9.94, 2.85], [6.5, 3.29, 8.53], [3.32, 9.82, 9.85], [8.14, 5.4, 9.57], [3.43, 10.95, 4.79], [8.02, 4.02, 5.62], [10.0, 5.06, 1.97], [9.43, 3.47, 8.11], [4.62, 6.1, 4.52], [1.89, 5.27, 1.46], [8.07, 0.33, 5.77], [1.68, 1.88, 7.63], [2.8, 0.11, 1.15], [8.2, 0.54, 8.92], [0.79, 6.8, 3.25], [6.49, 9.3, 5.51], [2.13, 0.69, 9.94], [6.14, 8.7, 8.48], [4.65, 0.51, 7.43], [7.41, 6.01, 2.85], [0.12, 8.2, 5.56], [3.12, 7.52, 6.92], [11.17, 6.0, 7.04], [1.73, 10.51, 7.05]], "Sc": [[9.65, 7.76, 6.38], [4.0, 0.31, 10.84], [0.2, 6.07, 5.09], [11.12, 8.43, 10.86]], "Zr": [[3.3, 6.45, 0.09], [2.98, 0.66, 6.47], [2.32, 2.79, 9.32], [4.93, 4.57, 9.17], [10.58, 8.6, 3.52], [7.62, 2.11, 4.78]]}}, "density": {"method": "The volume that VASP's r²SCAN+rVV10 gave after the learned potential's quench.", "known_error": "It was 4% from the measured density (root mean square) in 45 oxide glasses and dense films.", "g_per_cm3": 6.48}, "thermal_conductivity": {"method": "Calculated by the harmonic theory of Allen and Feldman, in r²SCAN+rVV10 without spin, by our plane-wave PAW DFT code. That relaxed the cell's atoms again at its volume, to 0.003 eV/Å, and found its force constants by perturbation theory, at 500 eV and Γ. They were interpolated to 4×4×4 wavevectors, with the long-ranged forces of the Born charges. A mode's diffusivity sums its couplings to the others by the heat flux, and we gave that sum's delta function a Gaussian's standard deviation of 0.97 meV, which is four spacings of the lower half of the modes. The modes have Bose–Einstein statistics, and the structure is frozen at every temperature. Anharmonicity, the long free paths of sound waves, any electrons' heat and a film's interfaces are left out.", "known_error": "It usually reads low, and it failed its check on films. For about 55 bulk oxide glasses at room temperature, it gave a median 0.8 of the measured value, and 0.65 to 1.1 for eight in ten. About a quarter of those were measured as diffusivities, which we multiplied by our own heat capacities. For 19 oxide and nitride films the median was 0.8 too, but that range was 0.5 to 1.6, and it predicted the changes between one laboratory's films no better than assuming none. In–Zn and In–Ga–Zn oxides read 0.45 to 0.75, and no oxide of Hf or Zr could be checked. Other temperatures are nearly unchecked, and the cold values can be much lower still, as Si₃N₄'s was at 100 K.", "cautions": ["Some of these results are doubtful; see the notes after them."], "at_300_k_w_per_m_k": 0.743, "along_x_y_and_z_at_300_k_w_per_m_k": [0.739, 0.735, 0.757], "by_temperature_w_per_m_k": {"100 K": 0.399, "150 K": 0.535, "200 K": 0.632, "250 K": 0.698, "300 K": 0.743, "400 K": 0.798, "500 K": 0.827, "600 K": 0.844}, "notes_on_the_results": {"cautions": ["In this cell, some interpolated modes away from Γ are imaginary, and are left out."]}}, "dielectric_response": {"method": "Perturbation theory in r²SCAN+rVV10 by our DFT code, on a shifted 2×2×2 mesh, with the ions' part from the harmonic modes at Γ. One soft mode can dominate that part in a cell.", "known_error": "These weren't themselves checked against measurements. In 356 oxide cells both constants were a median 2% above those of a method in VASP, whose static constant erred by about 25% against measured oxides. That one was 1.6 to 1.8 times too high for five of nine films with much La or Zr, and only 0.4 to 0.6 of the four highest measured constants, those of Nb₂O₅, SrTa₂O₆, LaLuO₃ and a bismuth borate.", "electronic_dielectric_constant": 4.22, "static_dielectric_constant": 23.9, "mean_born_charges_e": {"Hf": 4.82, "La": 4.18, "O": -2.56, "Sc": 3.62, "Zr": 4.7}}, "run_times": ["r²SCAN+rVV10 relaxation, perturbation theory with a field and Allen–Feldman sums in our DFT code (100 atoms): 853 s on 16 vCPUs (AMD EPYC)."]}